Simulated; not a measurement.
{"series": "Rh(CH2CHCCH2)*, on the clean faces of conductors", "what_changes": "the face", "about": "These values are gathered from the members' own records, and the series may have further members that aren't given here. A pair of members is compared in the methods that have both. The methods disagree on it if two put it in opposite orders, each by more than any stated margin, and it's otherwise too close to tell if one is within that margin. Signs are counted likewise. A percentage is null where the mean size is within the margin. Agreement between methods doesn't show that they're right.", "quantities": [{"quantity": "the energy of Rh(solid) + 4 CH4(g) → Rh(CH2CHCCH2)* + 5.5 H2(g), in eV", "methods_and_checks": ["Plane-wave PAW DFT. rev-vdW-DF2 made the structures and vibrations, from starts that learned potentials proposed, and r²SCAN+rVV10, optB88-vdW and RPBE are single points on those structures. optB88-vdW is close kin to rev-vdW-DF2, so their agreement shows little, and RPBE has no dispersion, so it binds large fragments too weakly. A star marks what is adsorbed. Each fragment is alone in its cell on a clean face, where a film that grows is crowded and rough. Energies are electronic, with no zero-point energy unless they say so. Against 9 binding energies of H, O and small molecules on Ru, Rh and Ir, derived from measurements, the mean absolute error was 0.33 eV (29% of the mean size) in rev-vdW-DF2, 0.49 (43%) in r²SCAN+rVV10, 0.33 (29%) in optB88-vdW and 0.29 (25%) in RPBE. In rev-vdW-DF2, all of them were too strong. RPBE's error is mostly that of NH₃ and two alkanes, which it binds too weakly or not at all. In rev-vdW-DF2, 7 differences between them of over 0.2 eV (0.61 on average) were 25% off, and 100% had the right sign. So rev-vdW-DF2 missed our pass mark (0.2 eV and 25%, with differences under 50% off and 85% right in sign). Trends between faces are barely tested. No measured case had a halogen, a precursor or a large ligand, or was on Mo or a compound. In all 26 whole reactions that were checked against tabulated enthalpies (of metal halides, carbonyls and RuO₄), all four methods put the way from the gaseous precursor to the film too far uphill, by a mean 1.6 to 1.9 eV a molecule (47% to 57% of the mean size). Their spread doesn't show this error, and how it's shared among the steps is unknown."], "members": [{"member": "Rh(111)", "rev-vdW-DF2": 4.25, "r²SCAN+rVV10": 4.56, "optB88-vdW": 4.25, "RPBE": 5.77}, {"member": "Rh(211)", "rev-vdW-DF2": 3.09, "r²SCAN+rVV10": 3.38, "optB88-vdW": 3.09, "RPBE": 4.41}], "agreement": {"margin": 0.05, "all methods but RPBE": {"on_each_member's_sign": {"agree": 2, "disagree": 0}, "on_each_pair's_order": {"agree": 1, "disagree": 0}}, "all methods": {"on_each_member's_sign": {"agree": 2, "disagree": 0}, "on_each_pair's_order": {"agree": 1, "disagree": 0}}, "r²SCAN+rVV10 against rev-vdW-DF2": {"on_each_member's_sign": {"agree": 2, "disagree": 0}, "on_each_pair's_order": {"agree": 1, "disagree": 0}, "mean_difference": 0.3, "mean_absolute_difference_as_percent_of_the_mean_size": 8.2, "mean_absolute_difference_in_changes_between_members_as_percent_of_their_mean_size": 1.7}, "optB88-vdW against rev-vdW-DF2": {"on_each_member's_sign": {"agree": 2, "disagree": 0}, "on_each_pair's_order": {"agree": 1, "disagree": 0}, "mean_difference": 0.0, "mean_absolute_difference_as_percent_of_the_mean_size": 0.0, "mean_absolute_difference_in_changes_between_members_as_percent_of_their_mean_size": 0.0}, "RPBE against rev-vdW-DF2": {"on_each_member's_sign": {"agree": 2, "disagree": 0}, "on_each_pair's_order": {"agree": 1, "disagree": 0}, "mean_difference": 1.42, "mean_absolute_difference_as_percent_of_the_mean_size": 38.7, "mean_absolute_difference_in_changes_between_members_as_percent_of_their_mean_size": 17.2}}}]}